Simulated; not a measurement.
{"formula": "BaAg2ZnF6", "space_group": "P2_1/c", "property": "band gap", "method": {"name": "HSE06, without phonons or spin–orbit coupling, but for the values that name the coupling", "program": "dft", "known_error": "In our tests on 80 compounds of Cu or Ag, HSE06 missed the measured gap by 0.35 eV on average, and was usually too narrow."}, "notes": ["Coordinates of k are in the reciprocal axes of the conventional cell."], "values": {"band_gap_eV": 3.9, "gap_type": "indirect", "valence_top_at": "zone-boundary point k = (0.5, 0, −1)", "conduction_bottom_at": "Γ", "least_direct_gap_eV": 4.01, "least_direct_gap_at": "Γ", "band_gap_with_spin_orbit_eV": 3.84}, "structure": {"cell": {"a": 5.842, "b": 6.276, "c": 10.289, "beta": 125.13}, "sites": [["Ag", "4e", 0.2511, 0.0465, 0.7372], ["Ba", "2a", 0, 0, 0], ["Zn", "2d", 0.5, 0, 0.5], ["F", "4e", 0.1576, 0.1099, 0.2863], ["F", "4e", 0.2487, 0.6525, 0.0383], ["F", "4e", 0.4526, 0.2345, 0.1038]], "relaxed_in": "r²SCAN", "starting_structure": "a calculated one from the Alexandria database"}, "ground_state": {"method": "r²SCAN", "program": "dft", "energy_above_hull_meV_per_atom": 77, "band_gap_eV": 2.44, "magnetic_order": "none"}, "notes_on_the_results": {"notes": ["The gap with spin–orbit coupling is HSE06's, less the 0.06 eV that the coupling takes from the gap in r²SCAN on this structure."]}, "run_times": {"this_property": ["HSE06 single point with band energies (20 atoms, 36 k-points, bands at 6 k-points): 27 s on 16 vCPUs (AMD EPYC).", "r²SCAN+SOC single point with band energies (20 atoms, 36 k-points, with a search for the band edges over many further k-points): 27 s on 16 vCPUs (AMD EPYC).", "Together these used 14 vCPU-minutes.", "Of these, the runs added for a study of the band edges with spin–orbit coupling (methods run: r²SCAN+SOC) used 7.2 vCPU-minutes.", "A calculation may also rest on runs that weren't added for it."]}}